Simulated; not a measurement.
{"subject": "Segregation of Al in place of Ni to the (111) twin boundary of NiSi (MnP type)", "series": ["Guests in place of Ni at the (111) twin boundary of NiSi (MnP type), in which the guest changes", "Al in place of Ni at the grain boundaries of NiSi (MnP type), in which the boundary changes"], "method": "Plane-wave PAW r²SCAN, at a cutoff of 480 eV, with no spin–orbit coupling, zero-point energy or entropy. The periodic cell has 240 sites and one guest for every 1.14 nm² of the boundary, 10.1 Å from its images. Its size is fixed, and its second boundary, whose atoms are held, is 12.7 Å away. The learned potential PET-MAD proposed forms at the boundary from 43 starts. r²SCAN relaxed 7 of those forms, mostly the likeliest to be lowest. The perfect crystal, in a cell of 96 sites, was searched likewise. Throughout, the perfect crystal included, the guest replaces one Ni atom. It may prefer another sort of site, which isn't compared here. A guest beside a vacancy wasn't tried, and a large one may lie lower there. Relaxations ran to 0.015 eV/Å, looser than the program's default, on 4 k-points with a Gaussian smearing of 0.25 eV. Each energy is a single point on 21 k-points, at a smearing of 0.15 eV, with a search for lower electronic states, extrapolated to no smearing. In those the program solves a few k-points and interpolates to the rest, which isn't its default, and the search's trials take a coarser mesh. The other cells' meshes are about as dense. The other methods are such single points on r²SCAN's lowest structures, scaled to their own volume of NiSi: PBEsol (360 eV, lengths × 0.9978) and RPBE (360 eV, lengths × 1.0162). Neighbours are an element's atoms up to 1.25 times as far as its nearest. A Bader charge is left out where the program warned that the basins are ill-defined. A segregation energy is a form's energy less that of the guest's lowest form in the perfect crystal, so a negative one means that the boundary binds it. Whether the guest would dissolve or precipitate isn't tested.", "known_errors": "In our tests on 6 cases in conducting compounds, twice the area moved the lowest segregation energy by 0.03 eV on average (3% of the mean size, and at most 0.05 eV), and the change in the work of separation by 0.02 eV on average (2% of the mean size, and at most 0.03 eV). Harder searches on other potentials found a form over 0.05 eV lower, in the bulk or at the boundary, in 1 of 20 random cases, and on the faces in 1 of 20. The wider cells were of NiAl, RuAl and TiN, the searches were in those, ZrN and TaN, and neither had a silicide or an antisite.", "lab_check": "Too few measurements could be compared to pass or fail our segregation energies in conducting compounds. Against the only one, a loosely measured free energy in NiAl, r²SCAN bound the guest too strongly, by 438% of the measured size.", "clean_boundary": {"method": "r²SCAN", "crystal": "MnP type", "disorientation_deg": 83.43, "energy_J_m2": 0.748, "excess_volume_A": 0.21, "work_of_separation_J_m2": 3.09, "roomiest_hole_radius_A": 2.15, "roomiest_hole_radius_in_the_bulk_A": 1.93, "repeat_in_coincidence_cells": 1, "found_by": "A search of 1,863 trials on interatomic potentials, ranked by the learned PET-MAD, varied the grains' slide, the boundary's number of atoms and its repeat, at the crystal's composition. r²SCAN relaxed the lowest candidates, and this is the lowest of those that ended soundly, or the simplest that ties with it."}, "in_the_perfect_crystal": [{"form": "in place of Ni", "r²SCAN": {"site_without_the_guest": {"neighbours": "6 Si at a mean 2.34 Å and 4 Ni at a mean 2.67 Å", "Voronoi_volume_A3": 11.5}, "guest_to_neighbours_A": {"Si": [2.42, 2.5, 2.5, 2.51, 2.51, 2.54], "Ni": [2.54, 2.61, 2.61, 2.66]}, "guest_Voronoi_volume_A3": 12.9, "largest_move_of_the_host_A": 0.18, "guest_Bader_charge_e": 2.12}}], "at_the_boundary": [{"form": "in place of Ni, 0.9 Å from the plane", "such_places_per_nm2": 5.25, "r²SCAN": {"site_without_the_guest": {"neighbours": "5 Si at a mean 2.33 Å and 5 Ni at a mean 2.75 Å", "Voronoi_volume_A3": 12.7}, "guest_off_that_site_A": 0.68, "guest_to_neighbours_A": {"Ni": [2.45, 2.49, 2.54, 2.8], "Si": [2.5, 2.57, 2.57, 2.6, 3.02, 3.03]}, "guest_Voronoi_volume_A3": 14.4, "largest_move_of_the_host_A": 0.29, "segregation_energy_eV": -1.33}}, {"form": "in place of Ni, on the plane (the roomiest site)", "such_places_per_nm2": 2.63, "r²SCAN": {"site_without_the_guest": {"neighbours": "6 Si at a mean 2.43 Å and 5 Ni at a mean 2.81 Å", "Voronoi_volume_A3": 12.9}, "guest_to_neighbours_A": {"Si": [2.49, 2.49, 2.54, 2.54, 2.72, 2.72], "Ni": [2.58, 2.68, 2.68, 2.93, 2.93]}, "guest_Voronoi_volume_A3": 14.3, "largest_move_of_the_host_A": 0.19, "guest_Bader_charge_e": 1.98, "segregation_energy_eV": -1.13}}, {"form": "in place of Ni, 1.3 Å from the plane", "such_places_per_nm2": 5.25, "r²SCAN": {"site_without_the_guest": {"neighbours": "5 Si at a mean 2.29 Å and 5 Ni at a mean 2.76 Å", "Voronoi_volume_A3": 11.9}, "guest_off_that_site_A": 0.36, "guest_to_neighbours_A": {"Ni": [2.39, 2.51, 2.58, 2.81], "Si": [2.43, 2.51, 2.56, 2.56, 2.61]}, "guest_Voronoi_volume_A3": 13.6, "largest_move_of_the_host_A": 0.23, "segregation_energy_eV": -0.73}}, {"form": "in place of Ni, on the plane", "such_places_per_nm2": 2.63, "r²SCAN": {"site_without_the_guest": {"neighbours": "6 Si at a mean 2.31 Å and 5 Ni at a mean 2.93 Å", "Voronoi_volume_A3": 11.6}, "guest_to_neighbours_A": {"Si": [2.44, 2.44, 2.53, 2.53, 2.55, 2.55], "Ni": [2.5, 2.5, 2.65]}, "guest_Voronoi_volume_A3": 13.3, "largest_move_of_the_host_A": 0.22, "guest_Bader_charge_e": 2.04, "segregation_energy_eV": -0.39}}, {"form": "in place of Ni, 2.5 Å from the plane", "such_places_per_nm2": 5.25, "r²SCAN": {"site_without_the_guest": {"neighbours": "6 Si at a mean 2.33 Å and 4 Ni at a mean 2.73 Å", "Voronoi_volume_A3": 11.6}, "guest_to_neighbours_A": {"Si": [2.39, 2.5, 2.51, 2.53, 2.54, 2.56], "Ni": [2.54, 2.63, 2.63, 2.82]}, "guest_Voronoi_volume_A3": 13.2, "largest_move_of_the_host_A": 0.21, "segregation_energy_eV": -0.3}}, {"form": "in place of Ni, 2.8 Å from the plane (the tightest site)", "such_places_per_nm2": 5.25, "r²SCAN": {"site_without_the_guest": {"neighbours": "6 Si at a mean 2.33 Å and 4 Ni at a mean 2.67 Å", "Voronoi_volume_A3": 11.3}, "guest_to_neighbours_A": {"Si": [2.43, 2.44, 2.46, 2.55, 2.55, 2.59], "Ni": [2.53, 2.58, 2.63, 2.67]}, "guest_Voronoi_volume_A3": 13.0, "largest_move_of_the_host_A": 0.23, "segregation_energy_eV": -0.09}}], "lowest_form": {"segregation_energy_eV": {"r²SCAN": -1.33, "PBEsol": -1.4, "RPBE": -1.16}, "agreement": "The methods agree on the sign. In r²SCAN, PBEsol and RPBE the boundary binds the guest. They span 0.24 eV, or 17% of the largest."}, "cohesion": {"method": "The cell is parted at the weakest cut that was found for the clean boundary (others may be as weak) by 13 Å of vacuum, with a dipole correction, and relaxed. The change in the work of separation is the guest's energy on the faces less that in its lowest form at the boundary (Rice and Wang's measure), so a positive one strengthens it and a negative one embrittles it. This is ideal brittle parting, with no plasticity, and it matters only as far as the guest gathers there. r²SCAN relaxed 6 of the potential's forms on the faces.", "lab_check": "Too few measurements could be compared to pass or fail our changes to cohesion in conducting compounds. r²SCAN had the right sign for 0 of 2 guests that mechanical tests find to strengthen NiAl's boundaries, or for 2 of 2 with the guest left where the cut finds it. No other compound was checked.", "with_the_guest_in_its_lowest_form_on_or_just_under_either_face": {"form": "0.7 Å beyond the outermost plane of a face that ends in Ni, with one Ni site left empty 2.7 Å away", "r²SCAN": {"site_without_the_guest": {"neighbours": "3 Si at a mean 2.19 Å and 3 Ni at a mean 2.78 Å"}, "guest_off_that_site_A": 2.67, "guest_to_neighbours_A": {"Ni": [2.41, 2.75], "Si": [2.45, 2.47, 2.57]}, "largest_move_of_the_host_A": 0.19, "guest_Bader_charge_e": 1.29, "change_in_work_function_eV": -0.08, "segregation_energy_eV": -2.59}, "change_in_work_of_separation_eV_per_guest": {"r²SCAN": -1.26, "PBEsol": -1.18, "RPBE": -0.99}, "at_this_coverage": {"r²SCAN": {"J_m2": -0.18, "percent_of_the_clean_work": -5.7}}, "agreement": "The methods agree on the sign. In r²SCAN, PBEsol and RPBE it lowers the work of separation of the boundary. They span 0.27 eV, or 21% of the largest."}, "with_the_guest_left_where_that_cut_finds_it": {"form": "in place of Ni, 0.4 Å beneath the outermost plane of a face that ends in Ni and Si, though open to the vacuum", "r²SCAN": {"site_without_the_guest": {"neighbours": "5 Si at a mean 2.31 Å and 3 Ni at a mean 2.61 Å"}, "guest_off_that_site_A": 0.32, "guest_to_neighbours_A": {"Ni": [2.43, 2.57, 2.72], "Si": [2.56, 2.57, 2.64, 2.64, 3.11]}, "largest_move_of_the_host_A": 1.36, "guest_Bader_charge_e": 1.72, "change_in_work_function_eV": 0.02, "segregation_energy_eV": -1.91}, "change_in_work_of_separation_eV_per_guest": {"r²SCAN": -0.58, "PBEsol": -0.49, "RPBE": -0.49}, "at_this_coverage": {"r²SCAN": {"J_m2": -0.08, "percent_of_the_clean_work": -2.6}}, "agreement": "The methods agree on the sign. In r²SCAN, PBEsol and RPBE it lowers the work of this parting, which isn't the easiest. They span 0.09 eV, or 16% of the largest."}}, "structure": {"about": "The lowest form at the boundary, relaxed in r²SCAN, in Å, from the guest outwards. The boundary is normal to z.", "cell": [[10.385, 6.233, 0.0], [-7.94, 6.233, 0.0], [0.0, 0.0, 25.423]], "atoms": "Al 0.00 0.00 0.00; Ni 2.30 0.02 0.85; Ni 0.13 -0.01 2.49; Si -2.30 0.84 -0.51; Ni -0.65 2.42 -0.44; Si -0.74 -2.45 -0.21; Si 1.64 1.93 -0.44; Si 1.88 -1.62 -0.78; Ni -1.98 -1.17 -1.59; Si -0.58 -2.16 2.03; Si -0.29 -0.46 -2.98; Si -2.13 0.75 2.23; Si 1.54 1.80 2.20; Ni 1.10 1.33 -2.81; Ni -0.68 2.47 2.18; Si 1.86 -1.55 2.54; Ni 1.91 -1.21 -3.09; Si -0.62 2.83 -2.64; Ni -3.85 0.03 0.90; Ni -2.89 -2.55 0.92; Ni 1.13 -3.78 -0.43; Ni 1.41 3.74 0.93; Si 4.01 0.75 -0.47; Si -2.75 0.53 -3.02; Ni -2.06 -1.23 3.41; Ni 3.24 -2.50 0.90; Ni -2.91 2.53 -1.90; Ni -1.05 -3.78 -1.95; Ni 1.13 -3.73 2.17; Si 1.21 -3.39 -2.64; Ni 3.25 2.50 -1.92; Si 3.34 0.52 -3.02; Ni 4.09 -1.23 -1.62; Si -4.24 -1.56 -0.77; Si 3.99 0.77 2.21; Si -2.38 4.01 -0.25; Ni -1.04 1.29 -4.38; Si 0.03 4.66 -0.77; Si -0.33 -0.45 4.74; Ni -0.19 -2.47 -4.14; Ni 1.09 1.32 4.57; Si -4.62 1.81 -0.42; Si -2.45 -2.73 -3.38; Si -2.41 4.02 2.01; Si 1.83 3.48 -3.40; Si -4.27 -1.54 2.55; Si -2.72 -4.46 -0.42; Si -0.63 2.84 4.39; Ni -2.91 2.50 3.64; Ni -1.08 -3.72 3.64; Si 0.00 4.68 2.55; Ni -4.17 -1.22 -3.12; Ni 1.91 -1.21 4.87; Si -4.59 1.80 2.20; Ni 4.06 -1.22 3.37; Ni 3.21 2.50 3.64; Si 3.72 4.01 -0.25; Si 1.22 1.60 -5.10; Si -0.29 -5.52 -0.46; Si -2.78 0.53 4.78; Si -0.93 -0.71 -5.52; Si 1.20 -3.39 4.38; Si 3.63 -2.73 -3.39; Si -2.75 -4.47 2.20; Ni 2.25 4.99 -1.63; Si 3.71 4.03 2.02; Si 3.34 0.53 4.77; Ni 0.10 4.99 -3.12; Ni -5.01 1.33 -2.81; Si 1.53 -1.71 -5.44; Si -0.30 -5.46 2.22; Ni -2.04 3.78 -4.12; Ni 5.46 2.47 -0.42; Ni -6.00 -0.03 -0.69; Ni 2.92 0.06 -5.29; Ni -3.18 0.06 -5.29; Ni 6.23 -0.03 -0.68; Si -2.47 -2.75 5.15; Ni 5.43 2.48 2.19; Ni -1.06 1.29 6.14; Ni -0.21 -2.46 5.88; Ni 2.23 5.02 3.37; Si 1.81 3.49 5.13; Ni -6.01 0.00 2.44; Si 5.81 -0.45 -2.94; Si -0.93 -5.74 -3.03; Ni -4.20 -1.22 4.90; Ni -2.33 -2.47 -5.67; Ni 0.78 -4.96 -4.38; Ni 6.21 -0.02 2.45; Si 5.51 2.86 -2.63; Si -2.45 2.23 -5.88; Ni 5.06 1.29 -4.37; Si 3.64 -2.74 5.13; Ni 0.79 0.04 -6.85; Ni -5.02 1.33 4.57; Ni 4.09 3.77 -4.12; Ni 0.09 5.01 4.89; Si -6.40 -0.46 -2.95; Ni -0.19 2.53 -6.60; Si -0.31 4.52 -5.44; Ni 1.95 3.76 -5.68; Si 1.20 1.60 6.85; Si -0.63 -4.01 -5.89; Si -4.90 1.59 -5.09; Ni 3.78 -2.47 -5.67; Si 3.66 2.23 -5.88; Ni -2.04 3.78 5.88; Si -4.58 -1.71 -5.44; Si -0.95 -0.70 7.29; Si 5.80 -0.45 4.70; Si -0.95 -5.70 4.77; Si -3.06 -4.64 -5.09; Si 1.51 -1.70 7.20; Si 5.48 2.85 4.39; Si 5.17 -0.70 -5.52; Ni 2.90 0.07 7.05; Ni 1.63 -3.70 -6.59; Ni -3.21 0.06 7.06; Ni 7.21 1.33 -2.80; Ni 0.77 -4.94 6.13; Si -6.42 -0.45 4.70; Ni -1.34 -1.19 -7.83; Ni 5.05 1.29 6.13; Ni 4.07 3.78 5.88; Ni -2.34 -2.47 7.43; Si 3.04 0.33 -7.59; Si -3.07 0.33 -7.59; Si 0.89 -1.96 -8.03; Si -2.47 2.24 7.64; Si -0.62 0.97 -8.33; Ni 8.41 0.01 0.89; Si -0.32 4.53 7.20; Ni 1.94 3.77 7.42; Si -4.91 1.59 6.85; Ni 7.19 1.33 4.57; Ni 0.78 0.04 8.61; Si -0.64 -4.00 7.64; Ni -5.32 0.04 -6.84; Ni 3.76 -2.47 7.42; Si -4.60 -1.71 7.21; Ni -0.21 2.54 8.35; Si 1.52 3.30 -7.95; Si 3.64 2.24 7.64; Si -3.08 -4.64 6.85; Ni -2.33 2.49 -8.17; Si -2.76 -2.94 -7.95; Si 5.16 -0.70 7.28; Si -7.04 -0.71 -5.53; Ni -0.50 -3.74 -8.17; Si 3.35 -2.94 -7.95; Si -0.94 4.28 -8.03; Ni 5.92 2.53 -6.60; Ni 4.76 -1.19 -7.83; Ni 1.62 -3.69 8.35; Ni 1.65 1.32 -9.08; Ni 3.77 2.49 -8.17; Si -1.24 -5.90 -7.59; Ni 6.89 0.04 -6.84; Ni -1.35 -1.19 9.60; Si -5.22 -1.96 -8.02; Ni 2.62 -1.19 -9.35; Si 3.03 0.33 9.34; Si -3.07 0.34 9.35; Si 0.88 -1.95 9.79; Si 5.48 0.97 -8.33; Ni -3.49 -1.19 -9.35; Ni -5.33 0.04 8.61; Si -0.63 0.97 10.09; Si -7.06 -0.70 7.28; Ni -4.46 1.32 -9.08; Si -1.27 -0.85 -10.18; Si 1.51 3.30 9.71; Ni 9.02 0.05 -5.31; Ni -2.34 2.49 9.93; Si -2.76 -2.94 9.71; Ni 5.90 2.54 8.36; Ni 0.47 -2.39 -10.28; Ni -0.51 -3.74 9.92; Ni -0.59 1.35 -10.53; Ni -2.63 -4.91 -9.08; Ni 0.79 5.04 -9.35; Si 3.34 -2.94 9.70; Si -0.95 4.28 9.79; Si -6.73 0.97 -8.33; Si 1.14 -0.19 -10.70; Ni 4.76 -1.19 9.59; Ni -7.45 -1.19 -7.84; Ni 3.76 2.49 9.92; Si 0.86 3.06 -10.50; Ni 6.88 0.04 8.60; Ni 1.64 1.32 10.84; Ni -1.37 3.84 -10.28; Si -2.80 2.04 -10.53; Si -1.24 -5.90 9.35; Si 3.30 2.04 -10.53; Si -5.23 -1.95 9.79; Si 2.69 -3.17 -10.50; Si 4.84 -0.85 -10.18; Si -0.97 -4.19 -10.53; Ni 9.01 0.06 7.06; Ni 2.62 -1.19 11.11; Si -3.42 -3.17 -10.50; Si 5.47 0.97 10.09; Ni -3.49 -1.19 11.11; Ni -4.47 1.33 10.84; Si -4.96 -0.19 -10.70; Ni -5.64 -2.39 -10.28; Ni 5.52 1.35 -10.53; Si -1.27 -0.85 11.94; Ni -2.66 0.11 -11.83; Si -6.74 0.97 10.09; Ni -2.63 -4.91 10.84; Ni -1.73 -2.42 -11.83; Ni -7.46 -1.19 9.59; Ni 0.79 5.04 11.11; Ni 0.47 -2.39 12.04; Ni 3.44 0.11 -11.83; Ni -0.59 1.35 12.29; Si 1.14 -0.19 12.46; Ni -6.70 1.35 -10.53; Si -7.38 -0.85 -10.18; Si 0.86 3.06 12.26; Ni 2.55 3.81 -11.83; Ni -1.37 3.84 12.04; Si -2.80 2.04 12.29; Ni 4.38 -2.42 -11.83; Si 3.30 2.04 12.29; Si 4.84 -0.85 11.94; Si 7.25 -0.19 -10.70; Si 2.69 -3.17 12.26; Si -0.97 -4.19 12.29; Si -3.42 -3.17 12.26; Si -4.96 -0.19 12.46; Ni -5.64 -2.39 12.04; Ni 5.52 1.35 12.29; Si -7.38 -0.85 11.94; Ni -6.70 1.35 12.29; Si 7.25 -0.19 12.46; Ni -8.77 0.11 -11.83"}, "run_times": ["relaxations with the learned potential PET-MAD, which propose the guest's sites, 3 runs (96 to 240 atoms): 132 to 528 s each on 16 vCPUs (AMD EPYC).", "r²SCAN relaxation, 2 runs (96 atoms): 98 to 115 s each on 8 vCPUs (AMD EPYC).", "r²SCAN single point, with a search for lower electronic states, in the DFT code, 2 runs (96 atoms): 336 to 521 s each on 8 vCPUs (AMD EPYC).", "PBEsol stresses of the perfect crystal, for its lattice, in the DFT code (8 atoms): 54 s on 16 vCPUs (AMD EPYC).", "PBEsol single point, with a search for lower electronic states, in the DFT code, 2 runs (96 atoms): 165 to 228 s each on 8 vCPUs (AMD EPYC).", "RPBE stresses of the perfect crystal, for its lattice, in the DFT code (8 atoms): 49 s on 16 vCPUs (AMD EPYC).", "RPBE single point, with a search for lower electronic states, in the DFT code, 2 runs (96 atoms): 156 to 165 s each on 8 vCPUs (AMD EPYC).", "r²SCAN relaxation, 2 runs (240 atoms): 13 to 20 s each on one H200.", "r²SCAN relaxation, 8 runs (240 atoms): 181 to 413 s each on 16 vCPUs (AMD EPYC, Intel Xeon).", "r²SCAN single point, with a search for lower electronic states, in the DFT code, 3 runs (240 atoms): 59 to 137 s each on one H100.", "r²SCAN single point, with a search for lower electronic states, in the DFT code, 6 runs (240 atoms): 656 to 1,756 s each on 32 vCPUs (AMD EPYC, Intel Xeon).", "PBEsol single point, with a search for lower electronic states, in the DFT code, 3 runs (240 atoms): 30 to 54 s each on one H100.", "PBEsol single point, with a search for lower electronic states, in the DFT code, 2 runs (240 atoms): 35 to 40 s each on one H200.", "RPBE single point, with a search for lower electronic states, in the DFT code, 3 runs (240 atoms): 35 to 49 s each on one H100.", "RPBE single point, with a search for lower electronic states, in the DFT code, 2 runs (240 atoms): 29 to 43 s each on one H200.", "r²SCAN relaxation, 9 runs (240 atoms): 16 to 39 s each on one H100.", "r²SCAN single point, with a search for lower electronic states, in the DFT code (240 atoms): 107 s on one H200."]}